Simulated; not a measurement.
{"step": "Hf(NH3)F* → Hf(NH2)(HF)*", "face": "HfN(100)", "about": "Part of a network of reactions for the thermal atomic layer deposition of HfN on itself. The slab was cut from the crystal at rev-vdW-DF2's lattice (a = 4.529 Å), and is 6.9 Å thick, with its lowest 50% of atoms held and Hf and N outermost. In rev-vdW-DF2 it had the lowest surface energy of 6 endings with the film's own formula, of 6 low-index faces that aren't polar, each in its smallest cell. In rev-vdW-DF2's tests of this slab with Cl, CO and an adatom, a finer k-mesh than the energies' moved an energy of adsorption by up to 0.02 eV (1.1%), a wider cell (where the site was the same) by 0.01 eV (0.6%), and more held layers by 0.07 eV (3.0%), where the percentages are of those energies' mean size. Its low work function can bring the program's warning of density in the vacuum, but 7.5 Å more vacuum moved the energies of NH₃, NH₂ and Br by at most 0.001 eV (0.1% of their binding). Vibrations are taken on a rigid slab, so by the reduced mass the stretch of a bond to one of its N, other than H's, can be a quarter or more too low.", "method": "Plane-wave PAW DFT in our DFT code. rev-vdW-DF2 made the structures and vibrations, from starts that learned potentials proposed, and r²SCAN+rVV10, optB88-vdW and RPBE are single points on those structures. optB88-vdW is close kin to rev-vdW-DF2, so their agreement shows little, and RPBE has no dispersion, so it binds large fragments too weakly. A star marks what is adsorbed. Each fragment is alone in its cell on a clean face, where a film that grows is crowded and rough. Energies are electronic, with no zero-point energy unless they say so. The slab is Hf40N40, with its lowest 40 atoms held, in a cell of 1.03 nm² by 25 Å, with a dipole correction. Its k-mesh is 2×2 shifted for structures and 3×3 for energies, which are extrapolated from a Gaussian smearing of 0.2 eV. Each energy had a search for lower electronic states. rev-vdW-DF2's also tested for a magnet, and the other methods have spin only where it found one. Wavenumbers are with the slab held still, so by the reduced mass the stretch of a bond to one of its atoms is too low, by up to about half where that atom is much the lighter. Reactants and products are each at their lowest found, and apart, from runs that aren't among those timed here. Atoms count as bonded within 1.22 times the sum of their covalent radii plus 0.1 Å, and hollows of different stacking aren't told apart.", "search": "The learned potential PET-MAD began 36 scans and 80 guesses with the bonds half made, and refined the lowest. DFT tried 1 of the lowest paths, and a lower one may exist. Moves between sites and conformers are taken to be faster than the step. One calculator jumped between all these structures, which is the likely cause of any warning on its trajectory's energy.", "known_errors": ["Against 15 barriers of small molecules on Ru, Rh, Ir and NiAl, derived from measurements (three are those of functionals that match molecular beams, one of them RPBE), the mean absolute error was 0.41 eV (46% of the mean size) in rev-vdW-DF2, 0.50 (55%) in r²SCAN+rVV10, 0.35 (39%) in optB88-vdW and 0.16 (18%) in RPBE. On average rev-vdW-DF2 put the 7 from the gas 0.56 eV (77%) too low, the 5 splittings on the surface 0.29 eV (31%) too low and the 3 recombinations 0.28 eV (22%) too high. In rev-vdW-DF2, 29 differences between them of over 0.2 eV (0.87 on average) were 58% off, and 86% had the right sign. So rev-vdW-DF2 missed our pass mark (0.2 eV and 25%, with differences under 50% off and 85% right in sign). RPBE met it. Trends between faces are barely tested. No measured case had a halogen, a precursor or a large ligand, or was on Mo or a silicide.", "In all 26 whole reactions that were checked against tabulated enthalpies (of metal halides, carbonyls and RuO₄), all four methods put the way from the gaseous precursor to the film too far uphill, by a mean 1.6 to 1.9 eV a molecule (47% to 57% of the mean size). Their spread doesn't show this error, and how it's shared among the steps is unknown.", "A random 162 steps were searched again on PET-MAD alone, about three times as hard and from another seed. In rev-vdW-DF2 its top was over 0.1 eV lower (about 14% of a typical barrier) in 24, and that much higher in 11. Only 10 of the lower ones were converged saddles that lead to the products, and those were at most 0.5 eV lower.", "As a test of the program alone, VASP made r²SCAN+rVV10 single points on the same structures for 1099 steps of smaller fragments without spin. Its barriers differed from our DFT code's by a mean 0.004 eV (0.6% of their mean size), and by at most 0.03."], "outcome": "On the lowest proposed path DFT found no saddle, and its products relaxed straight back to the reactants. The path may rise further, so the barrier is a lower bound for it. The top is no stationary point: DFT relaxed it with its reacting coordinates held where PET-MAD's path was highest, and with springs on any other bond within the adsorbate that was about to part.", "in_rev-vdW-DF2": {"apart": {"Hf(NH3)F*": "Hf to 4 Hf and 1 N; F to 1 Hf"}, "along_the_path": {"before": {"eV_against_the_top_on_the_structures_mesh": -2.38, "parting_N3–H6_Å": 1.03, "forming_F2–H6_Å": 4.18, "bonded": "Hf to 4 Hf and 1 N; F to 1 Hf"}, "top": {"eV_against_the_top_on_the_structures_mesh": 0.0, "parting_N3–H6_Å": 2.71, "forming_F2–H6_Å": 0.94, "bonded": "Hf to 4 Hf and 1 N; F to 1 Hf"}}, "at_the_top": {"bonds_to_the_slab_Å": {"Hf1–N(s)": [2.21], "Hf1–Hf(s)": [3.06, 3.16, 3.18, 3.35], "F2–Hf(s)": [2.54]}, "own_bonds_Å": {"Hf1–F2": 2.6, "Hf1–N3": 2.06, "N3–H4": 1.02, "N3–H5": 1.02, "F2–H6": 0.94}, "bader_charge_e": 0.07, "bader_charges_e": {"Hf1": 0.89, "F2": -0.81, "N3": -1.31, "H4": 0.34, "H5": 0.34, "H6": 0.62}, "work_function_eV": {"clean": 2.87, "with_it": 3.21}, "d_band_centre_of_the_bonded_atoms_when_clean_eV": 1.44, "moment_of_the_cell_μB": 0.68, "largest_move_of_a_slab_atom_Å": 0.12, "wavenumbers_cm-1": "658i 409i 36 48 77 93 108 114 128 221 231 372 498 565 1490 3386 3394 3464", "structure_Å": "Hf1 0.00 0.00 2.14; F2 -2.50 0.68 2.40; N3 -0.30 -0.36 4.15; H4 -0.69 0.28 4.84; H5 -0.11 -1.24 4.62; H6 -2.40 -0.26 2.42; Hf(s) -2.23 1.12 -0.09; Hf(s) -1.20 -1.96 -0.02; Hf(s) 1.90 -0.96 -0.05; Hf(s) 0.84 2.15 -0.04; N(s) -0.17 0.09 -0.06"}}, "notes": ["Hf(NH2)(HF)* has no energy, as it relaxed to HfH(NH2)F*."], "run_times": ["a search for a fragment's poses with the learned potential PET-MAD (86 atoms): 391 s on 16 vCPUs (Intel Xeon).", "a search for a step's saddles with the learned potential PET-MAD (86 atoms): 1,714 s on 16 vCPUs (AMD EPYC).", "rev-vdW-DF2 search for a saddle and its ends in our DFT code, with the learned potential PET-MAD choosing the steps (86 atoms): 2,595 s on 16 vCPUs (AMD EPYC).", "rev-vdW-DF2 relaxation of a slab in our DFT code (80 atoms): 41 s on 16 vCPUs (AMD EPYC).", "rev-vdW-DF2 single point on a slab in our DFT code, with a search for lower electronic states, 3 runs (80 to 86 atoms): 50 to 807 s each on 16 vCPUs (AMD EPYC, Intel Xeon).", "r²SCAN+rVV10 single point on a slab in our DFT code, with a search for lower electronic states, 2 runs (80 to 86 atoms): 185 to 1,224 s each on 16 vCPUs (AMD EPYC).", "optB88-vdW single point on a slab in our DFT code, with a search for lower electronic states, 2 runs (80 to 86 atoms): 68 to 850 s each on 16 vCPUs (AMD EPYC, Intel Xeon).", "RPBE single point on a slab in our DFT code, with a search for lower electronic states, 2 runs (80 to 86 atoms): 60 to 481 s each on 16 vCPUs (AMD EPYC).", "rev-vdW-DF2 force constants of an adsorbate by finite differences in our DFT code (86 atoms): 1,287 s on 16 vCPUs (AMD EPYC)."]}